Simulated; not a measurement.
{"formula": "YAuSn", "space_group": "F-43m", "property": "dielectric response", "method": {"name": "r²SCAN perturbation theory, at 0 K", "program": "dft"}, "notes": ["The indices and the reflectance, at normal incidence, hold well below the gap and above the vibrations, and the polarisability is by Clausius and Mossotti's relation.", "The listed frequencies are harmonic, at Γ and transverse, with each degenerate set given once. Stability away from Γ wasn't calculated.", "The static permittivity is for a cell that keeps its shape, so it leaves out any part from a piezoelectric strain.", "The remaining notes are on the crystal's structure and ground state.", "In an intermetallic compound, boride, carbide or silicide of a transition metal, the gap in r²SCAN can be too wide as well as too narrow.", "With spin–orbit coupling a gap in r²SCAN is usually too narrow, so it needn't be nearer the real one than the gap without."], "caution": "Some of these results are doubtful; see the notes after them.", "values": {"static_permittivity": 20.4, "electronic_permittivity": 19.6, "ionic_permittivity": 0.83, "refractive_index": 4.43, "principal_refractive_indices": [4.429, 4.429, 4.429], "birefringence": 0.0, "reflectance_below_the_gap": 0.399, "electronic_polarisability_Å3_per_formula_unit": 15.4, "static_permittivity_tensor": [[20.4, 0, 0], [0, 20.4, 0], [0, 0, 20.4]], "electronic_permittivity_tensor": [[19.6, 0, 0], [0, 19.6, 0], [0, 0, 19.6]], "born_charges_e": [{"site": "Y", "mean": 1.35}, {"site": "Au", "mean": -1.41}, {"site": "Sn", "mean": 0.06}], "infrared_active_frequencies_cm-1": [131, 166], "permittivity_that_each_adds": [0.27, 0.56], "other_optical_frequencies_cm-1": [], "highest_polar_longitudinal_frequency_cm-1": 169}, "structure": {"cell": {"a": 6.697}, "sites": [["Y", "4a", 0, 0, 0], ["Au", "4c", 0.25, 0.25, 0.25], ["Sn", "4b", 0.5, 0.5, 0.5]], "relaxed_in": "r²SCAN", "starting_structure": "a calculated one from the Alexandria database"}, "ground_state": {"method": "r²SCAN", "program": "dft", "energy_above_hull_meV_per_atom": 0, "magnetic_order": "none"}, "notes_on_the_results": {"notes": ["The k-mesh may be coarse for the vibrations. It wasn't refined further, since a small error in their forces would change the static permittivity by under 4%.", "The least direct gap is only 1.09 eV in r²SCAN, whose gaps are usually too narrow, so the electronic permittivity and the figures that grow with it may be too large. In our tests r²SCAN's ε∞ was 7% above measurement in GaAs, but 29% in Cu₂O, whose band edge has d states.", "Of the 0.83 that the ions add to the mean permittivity, 0.56 comes from the vibration at 166 cm⁻¹ (kinetic energy 77% Y and 14% Sn) and 0.27 from that at 131 cm⁻¹ (57% Sn and 42% Au). The polar vibrations' mean frequency, weighted by what each adds and taken over inverse squares, is 152 cm⁻¹.", "The lowest optical vibration's kinetic energy is 57% Sn and 42% Au, and the highest one's 77% Y and 14% Sn.", "Spin–orbit coupling closes the gap in r²SCAN, so these values, which leave it out, may be far off.", "With so narrow a gap the electronic permittivity can be far off.", "The remaining notes are on the crystal's structure and ground state.", "Spin–orbit coupling takes the ground state's density of states at the Fermi level from 0.00 to 0.03 per eV per atom."], "on_the_method": {"known_error": "In our tests against measurements, in r²SCAN, electronic permittivities over 5, in transition metals' compounds, were typically 16% too high (12 crystals), and static ones from 20 to 40 were 16% off (20, mostly measured at room temperature)."}}, "run_times": {"this_property": ["r²SCAN DFPT Γ-point phonons, permittivity and Born charges with their ground state (3 atoms, 7×7×7 k-mesh, 9×9×9 k-mesh for the density and further k-points of its own for the field's response): 47 s on 4 vCPUs (Intel Xeon)."]}}